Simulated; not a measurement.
{"formula": "Zr2TiO6", "space_group": "P4_2/mnm", "property": "refractive index and optical absorption", "method": {"name": "r²SCAN by independent particles, moved to HSE06's gap, without excitons, local fields, phonons or spin–orbit coupling", "program": "dft", "known_error": "In our tests on 54 crystals with direct gaps over 1.2 eV, it missed the refractive index measured below the gap by 3% on average, while Abbe numbers were about a quarter too high, and absorption near the edge was often only half the measured."}, "notes": ["The onsets share the error of HSE06's gap. In our tests on 35 oxides of early transition metals to which it gave over 4 eV, HSE06's gap was always wider than the measured one, mostly an edge of absorption, by 1.0 eV on average.", "The remaining notes are on the crystal's structure and ground state.", "The gap in r²SCAN is typically 20 to 30% too narrow, by our tests."], "values": {"refractive_index_at_long_wavelengths": 2.18, "electronic_permittivity": 4.73, "refractive_index_at_589_nm": 2.24, "refractive_index_at_589_nm_by_polarisation": {"across c": 2.2, "along c": 2.32}, "birefringence_at_long_wavelengths": 0.118, "birefringence_at_589_nm": 0.123, "abbe_number": 26, "onset_of_direct_absorption_at_1_per_μm_eV": 4.63, "onset_above_band_gap_eV": 0.44, "onset_of_direct_absorption_at_10_per_μm_eV": 4.81, "direct_absorption_at_589_nm_per_μm": 0, "efficiency_of_an_ideal_solar_cell_0.5_μm_thick_by_direct_absorption_percent": 0.0}, "structure": {"cell": {"a": 4.776, "c": 9.473}, "sites": [["Zr", "4e", 0, 0, 0.3327], ["Ti", "2a", 0, 0, 0], ["O", "4f", 0.2951, 0.2951, 0], ["O", "8j", 0.3099, 0.3099, 0.3425]], "relaxed_in": "r²SCAN", "starting_structure": "a calculated one from the Alexandria database"}, "ground_state": {"method": "r²SCAN", "program": "dft", "energy_above_hull_meV_per_atom": 66, "magnetic_order": "none"}, "notes_on_the_results": {"notes": ["Every transition is moved up by 1.24 eV, which makes the least direct gap 4.27 eV, as in HSE06. The band gap in HSE06 is 4.20 eV, and without phonons nothing is absorbed between the two.", "The transition across r²SCAN's least direct gap, at Γ, is forbidden or nearly so: its Kane energy 2|p|²/m is under 0.01 eV. The first transition at that point whose mean Kane energy is 1 eV or more lies 0.86 eV higher.", "Direct absorption that is under 1 per μm, but can still matter in a thick piece, begins at the least direct gap of 4.27 eV.", "The polarisations' onsets lie close together: their spread, from where one reaches 1 per μm to where all do, is 0.05 eV.", "Up to 11 eV, the mean ε₂, smoothed, has peaks of 6.6 at 5.4 eV and 5.5 at 8.2 eV."]}, "run_times": {"this_property": ["HSE06 single point with band energies (18 atoms, 75 k-points, bands at 6 k-points): 2.0 min on 16 vCPUs (AMD EPYC).", "r²SCAN single point with independent-particle optics, 2 runs (18 atoms, 72 k-points): 16 s (1 k-point for the optics, 58 empty bands) and 2.5 min (80 empty bands) on 4 vCPUs (AMD EPYC).", "Together these used 43 vCPU-minutes."]}}